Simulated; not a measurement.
{"formula": "Y2SnGe2", "space_group": "Cmmm", "property": "optical response and colour of a metal", "method": {"name": "r²SCAN", "program": "dft", "known_error": "In our tests on 21 metals, its reflectance near 633 nm missed the measured one by 4 percentage points in the median, but by 19 to 28 in copper, TiN and AuAl₂, and in an earlier test by 38 in VN."}, "notes": ["The spectrum is that of independent particles, without local fields or spin–orbit coupling. The free electrons' damping isn't calculated, but taken as 0.1 eV. The transitions between bands are smeared by 0.1 eV, and their lifetimes, which would smooth peaks and dips, are left out.", "A reflectance is a flat surface's at normal incidence, and the colour is that of its mirror reflection in daylight. They and ε are means over polarisations. The film is free-standing and has that mean ε, and the sunlight is AM1.5G. The sphere is far smaller than the wavelength, and a value for a range is a mean over photon energy. The dip is the lowest clear local minimum from 390 to 750 nm, and its place is only rough.", "The lowest plasmon is taken as the first energy at which ε₁ rises through zero with an ε₂ under 2, or under 5 if that zero is sharp. The strongest peak of energy loss can lie far higher. Over 8 eV ε₁ often grazes zero, so the plasmon can be many eV wide, and another zero could have counted. Its energy hasn't been tested against measurement."], "values": {"unscreened_plasma_energy_of_free_electrons_eV": 4.47, "least_unscreened_plasma_energy_over_polarisations_eV": 3.9, "polarisation_of_plasmon_and_onset": "along c", "lowest_plasmon_eV": 15.19, "interband_onset_eV": null, "reflectance_percent": {"450 nm": 50, "550 nm": 53, "633 nm": 54, "650 nm": 54}, "permittivity_at_633_nm": {"ε1": -0.27, "ε2": 21}, "dip_in_reflectance": {"wavelength_nm": 420, "reflectance_percent": 49}, "interband_ε2": {"0.5 eV": 59, "0.75 eV": 32, "1 eV": 28, "1.25 eV": 26, "1.5 eV": 25, "2 eV": 21, "3 eV": 16, "5 eV": 7.6}, "plasmonic_quality_−ε1/ε2_at_633_nm": 0.01, "colour_CIELAB": {"L*": 78, "a*": 0, "b*": 3, "C*": 3}, "sunlight_absorbed_by_an_opaque_piece_percent": 42, "daylight_through_a_10_nm_film_percent": 22, "width_of_hyperbolic_range_eV": 0.0, "absorption_of_a_small_sphere_in_water_um2_per_um3": {"400 to 700 nm": 15, "700 to 1350 nm": 5.9}, "mean_interband_ε2_from_800_to_2500_nm": 32}, "structure": {"cell": {"a": 3.911, "b": 14.65, "c": 4.12}, "sites": [["Y", "4i", 0, 0.1341, 0], ["Sn", "2c", 0.5, 0, 0.5], ["Ge", "4j", 0, 0.3061, 0.5]], "relaxed_in": "r²SCAN", "starting_structure": "a calculated one from the Alexandria database"}, "ground_state": {"method": "r²SCAN", "program": "dft", "energy_above_hull_meV_per_atom": 82, "magnetic_order": "none"}, "notes_on_the_results": {"notes": ["The free electrons' plasma energy is 4.47 eV (3.9 along a, 4.7 along b and 4.7 along c). The plasmon is given for light polarised along c, where the crystal conducts best. That polarisation's ε₁ first rises through zero at 1.99 eV, but with an ε₂ of 14 that is too damped to count as a plasmon. The lowest zero that is sharp, or has little loss, is the plasmon at 15.19 eV.", "For light polarised along c, the ε₂ of the transitions between bands is already over 1 at 0.3 eV, the lowest energy that is looked at, so no onset is given. A clear window, in which it stays under 1 just above the plasmon, is looked for only where the plasmon lies under 5 eV.", "At 633 nm, by axis, ε is −0.14 + 18i along a, −0.54 + 32i along b and −0.14 + 14i along c. Depending on the polarisation, it reflects 53% along a, 61% along b and 47% along c, a contrast of 14 points.", "The absorption of a small sphere of it in water has no strong, clear peak between 0.5 and 5 eV, but rises to 69 μm² per μm³ by 5 eV. The sphere's plasmon needs ε₁ near −3.5 and a small ε₂.", "From 2.00 eV to 4.39 eV, ε₁ is negative for one polarisation and positive for another, and that is the widest of several such stretches. But to count as hyperbolic it has to be larger in size than ε₂ in both, and no such range is 0.05 eV wide. Within that stretch it comes nearest at 3.52 eV, where ε is −0.61 + 18i along a, −11 + 12i along b and 3.7 + 9.9i along c."]}, "run_times": {"this_property": ["r²SCAN single point with independent-particle optics (5 atoms, 540 k-points, 270-point k-mesh for the optics, 77 bands, k·p interpolation between the k-points): 32 s on 4 vCPUs (AMD EPYC)."]}}